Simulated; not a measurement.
{"formula": "Zn2In2S5", "space_group": "P6_3mc", "property": "relaxed structure and formation energy", "method": {"name": "r²SCAN+rVV10", "program": "dft", "known_error": "On layered crystals in our tests, it missed measured formation enthalpies by 0.08 eV per atom and volumes by 1.9% on average. Its competing phases and elements may have used any of our builds. Put on one zero, their energies agreed within 0.13 meV per atom in nine of ten, but about one magnetic run in fifty ended in another state."}, "notes": ["A learned potential took the relaxation's first steps, and DFT finished it. No distortion of lower symmetry was looked for, except any that an order of spins or orbitals brings, so the crystal may be unstable against one.", "The hull is built from a list of measured and predicted phases of these elements, in the same method. Most of those were relaxed by a learned potential and then loosely by DFT, which in a few left the potential's cell as it was.", "A label such as Zn1 counts that element's sites, in the structure's order.", "The formation energy is relative to hcp Zn, fcc In and orthorhombic S₈."], "caution": "Some of these results are doubtful; see the notes after them.", "structure": {"cell": {"a": 3.864, "c": 30.315}, "sites": [["Zn", "2b", "1/3", "2/3", 0], ["Zn", "2b", "1/3", "2/3", 0.2538], ["In", "2a", 0, 0, 0.3763], ["In", "2b", "1/3", "2/3", 0.6433], ["S", "2b", "1/3", "2/3", 0.1096], ["S", "2b", "1/3", "2/3", 0.3273], ["S", "2b", "1/3", "2/3", 0.5207], ["S", "2b", "1/3", "2/3", 0.7255], ["S", "2b", "1/3", "2/3", 0.919]], "relaxed_in": "r²SCAN+rVV10", "before_relaxation": {"source": "a calculated one from the Materials Project", "space_group": "P6_3mc", "cell": {"a": 3.921, "c": 31.045}, "sites": [["Zn", "2b", "1/3", "2/3", 0], ["Zn", "2b", "1/3", "2/3", 0.2562], ["In", "2a", 0, 0, 0.3768], ["In", "2b", "1/3", "2/3", 0.6474], ["S", "2b", "1/3", "2/3", 0.1138], ["S", "2b", "1/3", "2/3", 0.3286], ["S", "2b", "1/3", "2/3", 0.5201], ["S", "2b", "1/3", "2/3", 0.7283], ["S", "2b", "1/3", "2/3", 0.9185]]}}, "values": {"formation_energy_eV_per_atom": -0.783, "energy_above_hull_meV_per_atom": 85, "cohesive_energy_eV_per_atom": 3.45, "band_gap_eV": 0.38, "gap_is_direct": true, "least_direct_gap_eV": 0.38, "density_g_per_cm3": 4.41, "volume_Å3_per_atom": 21.78, "magnetic_order": "none", "dimensions_of_bonding": 2, "is_polar": true, "nearest_neighbours_Å": {"Zn–S": 2.23, "In–S": 2.45}, "neighbours": {"Zn1 and Zn2": "4 S at 2.23 to 2.46 Å [ZnS₄ tetrahedron, angles 106 to 113°]", "In1": "6 S (3 at 2.58 and 3 at 2.68 Å) [InS₆ octahedron, angles 85 to 97°]", "In2": "4 S (3 at 2.45 and 1 at 2.49 Å) [InS₄ tetrahedron, angles 104 to 115°]", "S1": "3 In at 2.45 Å", "S2 and S5": "1 Zn at 2.23 to 2.46 Å and 3 In at 2.58 to 2.68 Å", "S3": "3 Zn at 2.32 Å", "S4": "3 Zn at 2.39 Å and 1 In at 2.49 Å"}, "shortest_distances_of_other_pairs_Å": {"Zn–Zn": 3.86, "In–In": 3.86}, "lowest_mixture_of_other_formulas": [{"formula": "ZnIn2S4", "space_group": "Fd-3m", "share_of_atoms": 0.778, "formation_energy_eV_per_atom": -0.838, "structure_is_from": "the Materials Project"}, {"formula": "ZnS", "space_group": "F-43m", "share_of_atoms": 0.222, "formation_energy_eV_per_atom": -0.973, "structure_is_from": "the Materials Project"}], "energy_above_that_mixture_meV_per_atom": 85}, "measured": ["Measured: optical gap 2.65 eV (hexagonal, 77 K, from fundamental absorption edge).", "Measured: optical gap 2.5 eV (hexagonal, 300 K, from fundamental absorption edge).", "Measured on Zn2In2S5 (R3m): volume 22.00 Å³/atom (diffraction)."], "notes_on_the_results": {"notes": ["With a gap as narrow as this crystal's, r²SCAN+rVV10 can put the wrong valley lowest, as it does in Ge.", "Through its 4 S, Zn1 shares corners with 6 Zn (Zn–S–Zn 113°) and 3 In. Through its 4 S, Zn2 shares corners with 6 Zn (Zn–S–Zn 108°) and 6 In. Through its 6 S, In1 shares edges with 6 In, and corners with 6 Zn. Through its 4 S, In2 shares corners with 3 Zn and 6 In (In–S–In 104°).", "The strongest bonds, judged by their lengths, form layers, and the shortest contact between those is Zn–S at 3.32 Å.", "Another structure of this formula, one from the Materials Project in space group R3m, lies 1 meV per atom above the crystal, which counts as a tie, and has nearly the same volume.", "The relaxed crystal is itself among the listed phases, one from the Materials Project, and the Materials Project or the COD lists a sample in its space group.", "No moments survive from a start with parallel spins.", "The band gap is direct, at Γ.", "In r²SCAN+rVV10, a gap as narrow as this crystal's is often half the real one, or less."]}, "run_times": {"relaxation_and_ground_state": ["r²SCAN+rVV10 single point, 3 runs (18 atoms): from 14 s (49 k-points, light settings) to 35 s (36 k-points, spin-polarised) on 4 vCPUs, summing to 72 s.", "r²SCAN+rVV10 single point (18 atoms, 200 k-points): 12 s on 16 vCPUs (AMD EPYC).", "r²SCAN+rVV10 relaxation, 2 runs (18 atoms): 12 s (200 k-points, 2 steps) and 14 s (64 k-points, 8 steps) on 16 vCPUs (AMD EPYC).", "r²SCAN+rVV10 single point with band energies (18 atoms, 64 k-points, bands at 52 k-points): 14 s on 16 vCPUs (AMD EPYC).", "r²SCAN+rVV10 single point with band energies (18 atoms, 64 k-points, bands at 3 k-points): 21 s on 4 vCPUs (Intel Xeon).", "Together these used 20 vCPU-minutes."]}}